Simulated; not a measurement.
{"formula": "C10H20MnO12", "space_group": "P-1", "property": "electric field gradients and quadrupole couplings", "method": {"name": "r²SCAN+U+rVV10 (U = 1.7 eV on Mn)", "program": "dft", "known_error": "In our tests on 74 crystals, none a known magnet or with a U, 83 quadrupole couplings lay typically 10% from the measured ones, but small ones can be far off, and in four salts with nearly degenerate d orbitals Fe's Mössbauer splittings were mostly 1.6 to 3 times too large."}, "notes": ["The gradients are for atoms at rest. Vzz is the tensor's principal value of largest size. A coupling is the size of eQVzz/h, for the isotope's tabulated quadrupole moment Q (Stone, IAEA, INDC(NDS)-0833, 2021). A site's number counts its element's sites in the structure's order.", "The gradients are those of the magnetic state, whose order, uneven filling of the orbitals or slight distortion can give a site a gradient or an asymmetry that the structure's symmetry forbids. Where it makes a site's atoms differ, the largest is given. An NQR line leaves out the hyperfine field of that order, which would split it.", "Our tests had no ²H. Where water or a CH₃, NH₃ or NH₄ group turns, a measured coupling is an average, and can be far smaller.", "The remaining notes are on the crystal's structure and ground state.", "In our tests on oxides of divalent Mn or Ni, the gap in r²SCAN with a U was mostly too narrow, by up to 1.8 eV.", "r²SCAN+U+rVV10 can choose the wrong magnetic order, or give one to a crystal that really has none."], "caution": "Some of these results are doubtful; see the notes after them.", "values": {"sites": {"Mn": {"Vzz_1e21_V_per_m2": 2.57, "asymmetry": 0.47, "Vzz_axis": "at 82° to its shortest bond (to O)", "isotope": "55Mn", "quadrupole_coupling_size_MHz": 20.5, "highest_NQR_line_MHz": 5.91}, "H1": {"Vzz_1e21_V_per_m2": 2.91, "asymmetry": 0.14, "isotope": "2H", "quadrupole_coupling_size_MHz": 0.201, "highest_NQR_line_MHz": 0.158}, "H2": {"Vzz_1e21_V_per_m2": 2.85, "asymmetry": 0.07, "isotope": "2H", "quadrupole_coupling_size_MHz": 0.197, "highest_NQR_line_MHz": 0.151}, "H3": {"Vzz_1e21_V_per_m2": 2.74, "asymmetry": 0.09, "isotope": "2H", "quadrupole_coupling_size_MHz": 0.19, "highest_NQR_line_MHz": 0.146}, "H4": {"Vzz_1e21_V_per_m2": 3.15, "asymmetry": 0.14, "isotope": "2H", "quadrupole_coupling_size_MHz": 0.218, "highest_NQR_line_MHz": 0.171}, "H5": {"Vzz_1e21_V_per_m2": 3.87, "asymmetry": 0.1, "isotope": "2H", "quadrupole_coupling_size_MHz": 0.267, "highest_NQR_line_MHz": 0.207}, "H6": {"Vzz_1e21_V_per_m2": 2.59, "asymmetry": 0.08, "isotope": "2H", "quadrupole_coupling_size_MHz": 0.179, "highest_NQR_line_MHz": 0.138}, "H7": {"Vzz_1e21_V_per_m2": 3.47, "asymmetry": 0.13, "isotope": "2H", "quadrupole_coupling_size_MHz": 0.24, "highest_NQR_line_MHz": 0.188}, "H8": {"Vzz_1e21_V_per_m2": 3.54, "asymmetry": 0.09, "isotope": "2H", "quadrupole_coupling_size_MHz": 0.245, "highest_NQR_line_MHz": 0.189}, "H9": {"Vzz_1e21_V_per_m2": 2.91, "asymmetry": 0.13, "isotope": "2H", "quadrupole_coupling_size_MHz": 0.201, "highest_NQR_line_MHz": 0.157}, "H10": {"Vzz_1e21_V_per_m2": 2.6, "asymmetry": 0.08, "isotope": "2H", "quadrupole_coupling_size_MHz": 0.179, "highest_NQR_line_MHz": 0.138}, "C1": {"Vzz_1e21_V_per_m2": 2.24, "asymmetry": 0.14}, "C2": {"Vzz_1e21_V_per_m2": 2.35, "asymmetry": 0.29}, "C3": {"Vzz_1e21_V_per_m2": -3.42, "asymmetry": 0.42}, "C4": {"Vzz_1e21_V_per_m2": 4.17, "asymmetry": 0.35}, "C5": {"Vzz_1e21_V_per_m2": 4.09, "asymmetry": 0.15}, "O1": {"Vzz_1e21_V_per_m2": -13.4, "asymmetry": 0.76, "isotope": "17O", "quadrupole_coupling_size_MHz": 8.27, "highest_NQR_line_MHz": 2.28}, "O2": {"Vzz_1e21_V_per_m2": -13.2, "asymmetry": 0.74, "isotope": "17O", "quadrupole_coupling_size_MHz": 8.18, "highest_NQR_line_MHz": 2.26}, "O3": {"Vzz_1e21_V_per_m2": -12.4, "asymmetry": 0.57, "isotope": "17O", "quadrupole_coupling_size_MHz": 7.69, "highest_NQR_line_MHz": 2.19}, "O4": {"Vzz_1e21_V_per_m2": 17.6, "asymmetry": 0.77, "isotope": "17O", "quadrupole_coupling_size_MHz": 10.9, "highest_NQR_line_MHz": 2.99}, "O5": {"Vzz_1e21_V_per_m2": -11.7, "asymmetry": 0.89, "isotope": "17O", "quadrupole_coupling_size_MHz": 7.21, "highest_NQR_line_MHz": 1.94}, "O6": {"Vzz_1e21_V_per_m2": -11.9, "asymmetry": 0.64, "isotope": "17O", "quadrupole_coupling_size_MHz": 7.39, "highest_NQR_line_MHz": 2.07}}}, "structure": {"cell": {"a": 5.408, "b": 6.358, "c": 11.386, "alpha": 101.62, "beta": 93.28, "gamma": 107.26}, "sites": [["Mn", "1a", 0, 0, 0], ["H", "2i", 0.0071, 0.129, 0.7907], ["H", "2i", 0.1216, 0.7161, 0.7126], ["H", "2i", 0.1787, 0.1889, 0.4233], ["H", "2i", 0.2237, 0.689, 0.0455], ["H", "2i", 0.3019, 0.2559, 0.8494], ["H", "2i", 0.2931, 0.0695, 0.5899], ["H", "2i", 0.3487, 0.7621, 0.9327], ["H", "2i", 0.3546, 0.1428, 0.2018], ["H", "2i", 0.3559, 0.3714, 0.1643], ["H", "2i", 0.4427, 0.7355, 0.456], ["C", "2i", 0.0679, 0.6219, 0.6192], ["C", "2i", 0.1009, 0.3243, 0.4578], ["C", "2i", 0.1695, 0.4473, 0.5775], ["C", "2i", 0.3752, 0.7762, 0.2766], ["C", "2i", 0.4451, 0.2344, 0.6196], ["O", "2i", 0.1505, 0.1264, 0.8484], ["O", "2i", 0.1891, 0.7401, 0.9717], ["O", "2i", 0.275, 0.9329, 0.2965], ["O", "2i", 0.3362, 0.4093, 0.6595], ["O", "2i", 0.3493, 0.212, 0.1326], ["O", "2i", 0.34, 0.6341, 0.1771]], "relaxed_in": "r²SCAN+U+rVV10 (U = 1.7 eV on Mn)", "starting_structure": "a measured one from the Crystallography Open Database"}, "ground_state": {"method": "r²SCAN+U+rVV10", "program": "dft", "energy_above_hull_meV_per_atom": 127, "magnetic_order": "ferromagnetic", "kind_of_order_is_decided_in_this_method": false}, "notes_on_the_results": {"notes": ["By Löwdin's projections, Mn's d orbitals hold 5.19 electrons, and dxy + dx²−y² − (dxz + dyz)/2 − dz² is +0.01, with z along the axis of Vzz. These counts move charge from anions to cations, so they compare only between sites with like neighbours, and to about 0.03 electron. A positive imbalance makes Vzz more positive, but uneven p orbitals, which aren't counted, often outweigh it.", "Where the asymmetry is near 1, Vzz's sign and axis say little.", "The remaining notes are on the crystal's structure and ground state.", "Its volume ends 6% smaller than in the measured structure from which it began. The calculation leaves out thermal and zero-point expansion.", "The magnetic order is undecided, since the lowest states are too close to rank with confidence."]}, "run_times": {"this_property": ["r²SCAN+U+rVV10 single point with electric field gradients (43 atoms, 144 k-points, spin-polarised): 54 s on 16 vCPUs (AMD EPYC).", "r²SCAN+U+rVV10 single point (43 atoms, 144 k-points, spin-polarised): 83 s on 16 vCPUs (AMD EPYC).", "Together these used 37 vCPU-minutes."]}}